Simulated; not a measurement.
{"material": "amorphous SiO₂/largely crystalline HfO₂ with an oxide layer of 50% Lu and 50% Mo", "family": "dipole layers between amorphous silica and largely crystalline hafnia", "design": {"dopant": "Lu", "codopant": "Mo", "share": 50}, "added_cations_1e14_per_cm2": {"Lu": 3.63, "Mo": 3.63}, "method": "Learned potentials made this structure. NEP89 quenched the two films, and PET-MAD relaxed them, and then, with every mass set to 25 u, melted the middle of the stack at 5000 K, held it at 3200 K for 4.5 ps, cooled it to 1400 K in 9 ps and then to 100 K, and relaxed it. r²SCAN at 500 eV (PAW, Γ point, dipole correction) then relaxed it for up to 12 steps, towards 0.12 eV/Å. Atoms tagged 0 stayed where the potentials put them, and those tagged 2 moved as one body. The undoped stacks' and crystalline oxides' values were calculated beforehand in the DFT code, with the same PAW files. A threshold shift is the vacuum step of a blank, which is the same stack with a layer of HfO₂, less this stack's.", "check_against_measurements": "This method missed its check: for six elements, differences between mean shifts were 0.32 V off, where 0.25 was allowed and predicting no change gives 0.44. That supports a large change's direction, and not its size. The other quantities are unchecked. No measured shift was compared for Lu. No measured shift was compared for Mo.", "limits": "There is no silicon channel, gate metal or fixed charge, and the layer was put at the interface by hand. The potentials have no explicit long-range electrostatics. PET-MAD's energies favour large dipoles more than r²SCAN's do, so it probably exaggerates differences between layers. The slab's free faces can set its gap. The melt's height is fixed by an assumed volume for each oxide, which the added thickness mostly repeats.", "note": "This is one small glass. Its step scatters from glass to glass by 0.6 to 1.2 V, depending on the layer, so only the mean of many is a prediction. A state's shares are as the DFT code divides it among the atoms, and another division would give other shares.", "zero_of_the_shifts": "The blank only adds HfO₂ to HfO₂, which should shift nothing, yet its vacuum step lies 0.26 ± 0.05 V from that of the stack with no layer, for an unknown cause. So the zero of these shifts is unsure by about that much, and those from the blank were mostly more negative than the measured ones. This layer's mean shift is negative from the blank and positive from the stack with no layer, so the calculation doesn't show which way it moves a threshold.", "threshold_shift_of_all_cells_V": {"mean": -0.122, "standard_error": 0.081, "cells": 127, "mean_from_the_stack_with_no_layer": 0.147}, "r2SCAN": {"vacuum_step_hafnia_less_silica_eV": -1.488, "slab_gap_eV": 1.496, "highest_filled_state_shares": {"O": 0.92, "Si": 0.04, "Hf": 0.0, "Mo": 0.0, "Lu": 0.03}, "lowest_empty_state_shares": {"O": 0.36, "Si": 0.0, "Hf": 0.03, "Mo": 0.59, "Lu": 0.01}, "threshold_shift_V": -0.12, "largest_force_left_eV_per_angstrom": 0.055, "dopants": {"Lu": {"effective_coordination_number": 5.58, "oxygen_bond_angstrom": 2.231, "share_of_its_oxygens_on_Si": 0.33, "share_of_its_oxygens_on_Hf": 0.67}, "Mo": {"effective_coordination_number": 4.13, "oxygen_bond_angstrom": 1.803, "share_of_its_oxygens_on_Si": 0.11, "share_of_its_oxygens_on_Hf": 0.61}}, "Si_O_Si_bridges": 42, "oxygens_on_one_Si": 12, "O_O_bonds": 0}, "structure_from_the_learned_potentials": {"cell_angstrom": [10.5, 10.5, 30.0], "elements": "O O O Si O Si O Si O O O Si Si O Si O Si O O Si O O O Si Si O O O Si Si O Si O Si O Si O Si O Si O O Si O Si O O O O Si O O O O O O O O O O Si O Si O Si O O O O O Si O Hf Hf O Hf O O O O O O Hf O Hf Hf O Hf O Hf O O O O O Hf Hf Hf O O Hf O Hf O O O O Hf Hf O O O Hf O O O Hf O O Hf O O O Hf O O O O O O Hf O Hf O O O Hf O O Hf O O Hf O Mo O O O Mo O O O O O Lu O O Mo O O O O O O Lu O O Lu Lu Mo", "tags": "11101001101000111110100100000011100101010110010010110101001111001000111022211212212212111122111211121212112121212212112221222121211121221212122111111111111111111111111111", "positions_angstrom": [[2.751, 5.699, 10.065], [4.333, 1.641, 12.47], [6.384, 8.86, 9.96], [3.048, 6.274, 8.594], [5.162, 6.931, 13.111], [3.704, 4.766, 6.128], [3.866, 1.414, 7.639], [2.464, 4.199, 13.733], [4.611, 0.718, 10.018], [5.513, 8.206, 5.514], [3.528, 1.976, 15.968], [8.765, 9.824, 6.446], [5.03, 0.634, 8.456], [2.208, 0.648, 5.69], [1.161, 6.519, 14.778], [1.996, 2.702, 13.79], [5.698, 7.522, 9.193], [3.546, 9.177, 12.62], [8.403, 1.472, 9.937], [8.962, 6.721, 6.638], [1.227, 10.419, 12.77], [8.94, 5.704, 7.917], [10.147, 10.12, 5.602], [2.971, 4.364, 10.932], [7.987, 1.631, 8.433], [7.657, 6.452, 5.667], [0.04, 3.918, 9.075], [5.44, 9.821, 7.564], [5.764, 9.775, 5.957], [8.961, 4.293, 8.714], [1.22, 5.225, 13.845], [6.262, 6.513, 11.986], [1.292, 1.63, 9.085], [3.611, 1.467, 6.038], [2.461, 5.691, 5.526], [4.421, 3.341, 15.713], [8.666, 0.412, 7.636], [9.407, 0.572, 10.805], [1.766, 6.825, 7.772], [1.174, 0.014, 9.135], [6.324, 6.992, 7.711], [8.149, 4.283, 10.13], [4.756, 2.047, 10.969], [6.371, 1.542, 8.506], [6.106, 6.777, 6.106], [10.355, 10.062, 9.955], [8.414, 3.063, 7.784], [5.112, 5.533, 5.702], [2.353, 9.81, 10.018], [1.471, 6.856, 6.163], [5.766, 6.425, 10.406], [6.183, 10.129, 12.533], [4.819, 0.511, 5.362], [3.38, 4.674, 12.465], [8.879, 8.308, 7.043], [6.25, 2.636, 11.188], [3.632, 4.993, 7.749], [3.628, 3.132, 5.716], [1.146, 7.738, 11.743], [10.385, 1.81, 11.229], [7.04, 9.222, 11.535], [6.86, 5.047, 12.267], [1.202, 9.896, 6.108], [1.726, 8.403, 5.629], [7.462, 3.73, 11.524], [1.096, 9.805, 7.713], [4.09, 7.516, 8.792], [7.354, 10.024, 5.63], [8.185, 2.838, 12.631], [3.979, 3.29, 10.269], [0.627, 2.751, 10.101], [10.402, 6.494, 5.896], [4.163, 9.317, 24.204], [9.419, 9.312, 24.216], [5.309, 0.564, 24.638], [0.434, 0.724, 18.926], [9.62, 0.704, 20.565], [0.383, 2.312, 22.82], [5.641, 2.897, 14.816], [5.635, 5.816, 22.819], [5.305, 4.067, 24.633], [6.964, 4.07, 20.965], [4.159, 5.814, 24.203], [8.165, 2.312, 22.633], [4.144, 8.067, 14.372], [1.5, 0.564, 23.102], [9.504, 4.188, 20.659], [0.508, 3.98, 19.369], [4.381, 9.597, 18.967], [8.193, 5.784, 20.573], [0.386, 9.314, 22.821], [8.161, 5.816, 22.632], [0.561, 9.238, 19.564], [5.966, 0.464, 17.268], [1.929, 0.149, 17.677], [1.495, 7.563, 23.098], [3.345, 5.95, 17.176], [5.872, 0.566, 19.425], [1.414, 6.165, 16.375], [2.869, 0.569, 24.577], [2.752, 9.091, 20.192], [0.062, 7.559, 24.631], [3.132, 5.821, 20.541], [5.305, 7.565, 24.635], [4.223, 1.817, 18.761], [1.936, 0.578, 20.72], [8.123, 0.565, 24.595], [0.638, 7.308, 18.94], [4.16, 2.314, 24.206], [6.991, 9.292, 19.087], [2.908, 5.811, 22.614], [1.739, 4.074, 21.025], [1.496, 4.062, 23.099], [2.914, 9.325, 22.616], [9.714, 7.912, 17.484], [5.64, 9.317, 22.824], [8.397, 2.335, 20.472], [9.979, 5.392, 18.08], [2.866, 4.066, 24.572], [9.417, 2.31, 24.216], [0.38, 5.811, 22.816], [4.149, 3.849, 20.474], [8.12, 7.565, 24.589], [6.751, 4.065, 23.115], [0.062, 4.061, 24.634], [9.545, 7.216, 20.24], [2.913, 2.312, 22.615], [9.814, 2.484, 18.787], [2.866, 7.566, 24.567], [1.9, 5.46, 18.892], [5.762, 7.67, 19.436], [6.972, 2.282, 19.024], [9.414, 5.81, 24.215], [7.098, 0.624, 21.017], [8.119, 4.064, 24.589], [8.169, 9.322, 22.633], [3.762, 0.324, 17.092], [0.066, 0.561, 24.636], [1.698, 7.337, 20.904], [6.755, 0.566, 23.119], [2.522, 7.859, 18.483], [5.639, 2.314, 22.825], [6.75, 7.565, 23.116], [4.623, 4.194, 17.118], [1.987, 9.198, 11.748], [1.831, 2.418, 19.11], [4.421, 0.961, 20.975], [4.23, 7.663, 20.767], [9.435, 6.408, 16.6], [7.822, 0.834, 15.185], [1.579, 3.588, 11.054], [6.958, 5.985, 18.998], [6.985, 7.528, 21.029], [7.37, 7.709, 12.047], [2.957, 0.91, 13.831], [2.217, 7.631, 14.343], [9.162, 0.12, 17.7], [3.236, 2.19, 20.421], [4.372, 7.214, 16.176], [7.831, 5.999, 16.363], [7.499, 8.807, 16.158], [4.464, 6.001, 18.924], [3.898, 9.92, 15.28], [8.491, 10.039, 11.608], [8.682, 9.283, 20.519], [10.043, 6.838, 14.889], [3.399, 4.527, 15.089], [6.657, 1.612, 13.419], [5.776, 4.106, 18.991], [7.675, 10.413, 16.664]]}, "structure_after_r2SCAN": {"cell_angstrom": [10.5, 10.5, 30.0], "elements": "O O O Si O Si O Si O O O Si Si O Si O Si O O Si O O O Si Si O O O Si Si O Si O Si O Si O Si O Si O O Si O Si O O O O Si O O O O O O O O O O Si O Si O Si O O O O O Si O Hf Hf O Hf O O O O O O Hf O Hf Hf O Hf O Hf O O O O O Hf Hf Hf O O Hf O Hf O O O O Hf Hf O O O Hf O O O Hf O O Hf O O O Hf O O O O O O Hf O Hf O O O Hf O O Hf O O Hf O Mo O O O Mo O O O O O Lu O O Mo O O O O O O Lu O O Lu Lu Mo", "tags": "11101001101000111110100100000011100101010110010010110101001111001000111022211212212212111122111211121212112121212212112221222121211121221212122111111111111111111111111111", "positions_angstrom": [[2.795, 5.701, 10.091], [4.389, 1.521, 12.445], [6.392, 8.806, 9.941], [3.048, 6.274, 8.594], [5.206, 6.751, 12.945], [3.704, 4.766, 6.128], [3.866, 1.414, 7.639], [2.39, 3.842, 13.727], [4.594, 0.704, 10.005], [5.513, 8.206, 5.514], [3.634, 1.446, 15.781], [8.765, 9.824, 6.446], [5.03, 0.634, 8.456], [2.208, 0.648, 5.69], [1.034, 6.157, 14.798], [2.023, 2.324, 13.638], [5.703, 7.483, 9.173], [3.413, 8.815, 12.457], [8.43, 1.47, 9.929], [8.962, 6.721, 6.638], [1.161, 10.172, 12.718], [8.94, 5.704, 7.917], [10.147, 10.12, 5.602], [2.955, 4.36, 10.97], [7.987, 1.631, 8.433], [7.657, 6.452, 5.667], [0.04, 3.918, 9.075], [5.44, 9.821, 7.564], [5.764, 9.775, 5.957], [8.961, 4.293, 8.714], [1.098, 4.742, 14.054], [6.365, 6.403, 11.881], [1.288, 1.611, 9.08], [3.611, 1.467, 6.038], [2.461, 5.691, 5.526], [4.452, 2.864, 15.603], [8.666, 0.412, 7.636], [9.407, 0.567, 10.82], [1.766, 6.825, 7.772], [1.162, -0.004, 9.135], [6.324, 6.992, 7.711], [8.165, 4.238, 10.127], [4.769, 2.017, 10.967], [6.371, 1.542, 8.506], [6.106, 6.777, 6.106], [10.346, 10.037, 9.974], [8.414, 3.063, 7.784], [5.112, 5.533, 5.702], [2.334, 9.753, 9.987], [1.471, 6.856, 6.163], [5.844, 6.329, 10.319], [6.122, 9.926, 12.51], [4.819, 0.511, 5.362], [3.256, 4.591, 12.552], [8.879, 8.308, 7.043], [6.286, 2.555, 11.17], [3.632, 4.993, 7.749], [3.628, 3.132, 5.716], [0.919, 7.568, 11.498], [10.412, 1.784, 11.224], [7.047, 9.12, 11.497], [6.942, 4.955, 12.247], [1.202, 9.896, 6.108], [1.726, 8.403, 5.629], [7.517, 3.634, 11.509], [1.096, 9.805, 7.713], [4.09, 7.516, 8.792], [7.354, 10.024, 5.63], [8.255, 2.715, 12.578], [4.001, 3.301, 10.345], [0.621, 2.738, 10.084], [10.402, 6.494, 5.896], [4.313, 8.685, 23.946], [9.57, 8.68, 23.959], [5.459, -0.068, 24.38], [0.532, 0.102, 18.631], [9.742, 0.041, 20.271], [0.533, 1.68, 22.562], [5.726, 2.583, 14.726], [5.785, 5.184, 22.562], [5.456, 3.435, 24.376], [7.089, 3.43, 20.718], [4.309, 5.182, 23.946], [8.315, 1.681, 22.376], [3.991, 7.628, 14.176], [1.65, -0.068, 22.844], [9.612, 3.529, 20.397], [0.593, 3.382, 19.089], [4.561, 8.951, 18.668], [8.332, 5.137, 20.331], [0.536, 8.682, 22.563], [8.311, 5.184, 22.375], [0.639, 8.616, 19.265], [6.144, -0.176, 16.989], [2.114, -0.498, 17.503], [1.645, 6.931, 22.84], [3.418, 5.457, 16.998], [6.056, -0.101, 19.166], [1.429, 6.033, 16.394], [3.019, -0.063, 24.319], [2.949, 8.479, 19.974], [0.212, 6.927, 24.374], [3.173, 5.228, 20.291], [5.455, 6.933, 24.377], [4.371, 1.197, 18.517], [2.056, -0.018, 20.516], [8.274, -0.067, 24.337], [0.761, 6.75, 18.525], [4.31, 1.682, 23.948], [7.164, 8.647, 18.854], [3.058, 5.179, 22.357], [1.802, 3.559, 20.758], [1.647, 3.43, 22.841], [3.064, 8.693, 22.359], [9.476, 7.283, 17.456], [5.79, 8.685, 22.567], [8.532, 1.683, 20.213], [9.91, 4.649, 17.636], [3.016, 3.434, 24.315], [9.567, 1.678, 23.958], [0.53, 5.179, 22.558], [4.217, 3.158, 20.269], [8.27, 6.933, 24.332], [6.901, 3.433, 22.858], [0.212, 3.429, 24.376], [9.781, 6.438, 19.937], [3.063, 1.68, 22.358], [9.931, 1.853, 18.544], [3.016, 6.934, 24.309], [1.946, 4.873, 18.61], [5.903, 7.043, 19.209], [7.106, 1.639, 18.766], [9.565, 5.178, 23.957], [7.228, -0.001, 20.77], [8.269, 3.432, 24.332], [8.319, 8.69, 22.376], [3.919, -0.26, 16.883], [0.217, -0.07, 24.379], [1.85, 6.774, 20.664], [6.905, -0.066, 22.861], [2.72, 7.24, 18.321], [5.79, 1.683, 22.568], [6.9, 6.934, 22.858], [4.668, 3.642, 17.017], [1.842, 8.972, 11.615], [1.953, 1.808, 18.88], [4.53, 0.211, 20.679], [4.402, 7.086, 20.554], [9.137, 5.853, 16.463], [7.986, 0.54, 14.949], [1.562, 3.588, 11.033], [7.074, 5.341, 18.774], [7.176, 6.896, 20.774], [7.458, 7.61, 11.961], [3.03, 0.541, 13.672], [2.037, 7.215, 14.154], [9.367, -0.439, 17.331], [3.373, 1.498, 20.148], [4.362, 6.731, 15.939], [7.514, 5.558, 16.174], [7.763, 8.404, 15.624], [4.561, 5.392, 18.746], [3.928, 9.445, 15.052], [8.433, 10.067, 11.616], [8.892, 8.565, 20.249], [9.897, 6.366, 14.85], [3.348, 4.051, 15.101], [6.734, 1.393, 13.276], [5.877, 3.465, 18.808], [7.866, 9.949, 16.303]]}, "run_times": ["melt and quench of 2 cells with the learned potential PET-MAD, 64 runs (170 atoms): 2,502 to 6,261 s each on 4 vCPUs (AMD EPYC, Intel Xeon).", "r²SCAN relaxation, 128 runs (170 atoms): 121 to 1,230 s each on 16 vCPUs (AMD EPYC, Intel Xeon).", "HSE06 single point, 4 runs (170 atoms): 420 to 879 s each on 16 vCPUs (AMD EPYC)."]}